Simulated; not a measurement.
{"material": "amorphous SiO₂/largely crystalline HfO₂ with an oxide layer of 50% In and 50% Th", "family": "dipole layers between amorphous silica and largely crystalline hafnia", "design": {"dopant": "Th", "codopant": "In", "share": 50}, "added_cations_1e14_per_cm2": {"In": 3.63, "Th": 3.63}, "method": "Learned potentials made this structure. NEP89 quenched the two films, and PET-MAD relaxed them, and then, with every mass set to 25 u, melted the middle of the stack at 5000 K, held it at 3200 K for 4.5 ps, cooled it to 1400 K in 9 ps and then to 100 K, and relaxed it. r²SCAN at 500 eV (PAW, Γ point, dipole correction) then relaxed it for up to 12 steps, towards 0.12 eV/Å. Atoms tagged 0 stayed where the potentials put them, and those tagged 2 moved as one body. The undoped stacks' and crystalline oxides' values were calculated beforehand in the DFT code, with the same PAW files. A threshold shift is the vacuum step of a blank, which is the same stack with a layer of HfO₂, less this stack's.", "check_against_measurements": "This method missed its check: for six elements, differences between mean shifts were 0.32 V off, where 0.25 was allowed and predicting no change gives 0.44. That supports a large change's direction, and not its size. The other quantities are unchecked. No measured shift was compared for In. No measured shift was compared for Th.", "limits": "There is no silicon channel, gate metal or fixed charge, and the layer was put at the interface by hand. The potentials have no explicit long-range electrostatics. PET-MAD's energies favour large dipoles more than r²SCAN's do, so it probably exaggerates differences between layers. The slab's free faces can set its gap. The melt's height is fixed by an assumed volume for each oxide, which the added thickness mostly repeats.", "note": "This is one small glass. Its step scatters from glass to glass by 0.6 to 1.2 V, depending on the layer, so only the mean of many is a prediction. A state's shares are as the DFT code divides it among the atoms, and another division would give other shares.", "zero_of_the_shifts": "The blank only adds HfO₂ to HfO₂, which should shift nothing, yet its vacuum step lies 0.26 ± 0.05 V from that of the stack with no layer, for an unknown cause. So the zero of these shifts is unsure by about that much, and those from the blank were mostly more negative than the measured ones. This layer's mean shift is negative from the blank and positive from the stack with no layer, so the calculation doesn't show which way it moves a threshold.", "threshold_shift_of_all_cells_V": {"mean": -0.2, "standard_error": 0.065, "cells": 126, "mean_from_the_stack_with_no_layer": 0.063}, "r2SCAN": {"vacuum_step_hafnia_less_silica_eV": -1.351, "slab_gap_eV": 2.714, "highest_filled_state_shares": {"Si": 0.0, "O": 0.94, "Hf": 0.04, "Th": 0.0, "In": 0.01}, "lowest_empty_state_shares": {"Si": 0.0, "O": 0.45, "Hf": 0.05, "Th": 0.01, "In": 0.49}, "threshold_shift_V": -0.791, "largest_force_left_eV_per_angstrom": 0.083, "dopants": {"In": {"effective_coordination_number": 4.62, "oxygen_bond_angstrom": 2.121, "share_of_its_oxygens_on_Si": 0.25, "share_of_its_oxygens_on_Hf": 0.69}, "Th": {"effective_coordination_number": 5.58, "oxygen_bond_angstrom": 2.344, "share_of_its_oxygens_on_Si": 0.5, "share_of_its_oxygens_on_Hf": 0.44}}, "Si_O_Si_bridges": 41, "oxygens_on_one_Si": 14, "O_O_bonds": 0}, "structure_from_the_learned_potentials": {"cell_angstrom": [10.5, 10.5, 30.0], "elements": "Si Si O O O Si O Si Si O O Si O O Si O O O O O O Si O O Si Si Si Si O O O Si O O O O Si O Si O O O O O Si O O O Si O O Si O Si O O Si O O O Si O Si O O O O O Si O Si O Hf O Hf O O O O O O O O O Hf Hf Hf Hf O O O O O O O Hf Hf Hf O O O O O Hf Hf O O O O Hf O Hf O O O Hf O Hf Hf O Hf O O Hf O O O O Hf Hf Hf O Hf O O O O O Hf O Hf O O O O Th O O O O Th O O O O In O O Th In O In O O In Th", "tags": "1101001110111000010010110100001001100010000000110111110001011111001110111111111111212121212221121122212222212222121221221212122121211121211112221111111111111111111111", "positions_angstrom": [[1.687, 6.681, 17.536], [5.747, 7.564, 9.762], [6.332, 1.3, 5.443], [1.822, 3.131, 14.218], [5.314, 8.679, 8.651], [4.929, 1.329, 6.297], [0.981, 3.561, 11.752], [7.537, 3.491, 10.682], [3.019, 8.993, 13.292], [9.841, 3.925, 7.17], [5.925, 3.559, 10.886], [2.15, 6.601, 11.894], [2.188, 5.504, 13.115], [1.359, 10.039, 5.69], [8.41, 9.022, 7.637], [3.289, 8.158, 5.87], [5.456, 6.79, 6.666], [0.652, 7.159, 12.001], [3.045, 9.826, 7.883], [9.927, 9.384, 7.208], [4.609, 6.548, 10.243], [8.284, 3.799, 7.632], [2.457, 1.707, 10.616], [3.199, 7.783, 12.187], [10.483, 0.13, 6.335], [8.917, 0.448, 14.621], [7.74, 1.018, 6.218], [6.879, 6.454, 7.361], [4.402, 2.863, 6.377], [0.426, 1.409, 7.205], [7.935, 1.928, 10.889], [3.821, 6.833, 6.649], [3.861, 0.31, 5.607], [5.887, 3.35, 13.537], [9.31, 5.38, 20.81], [8.003, 7.577, 7.032], [0.567, 2.962, 7.596], [3.082, 6.84, 8.127], [0.974, 2.335, 10.645], [7.867, 2.301, 7.204], [8.279, 9.181, 9.229], [9.19, 0.723, 5.464], [6.716, 6.516, 8.98], [3.444, 5.372, 6.023], [4.472, 10.071, 8.656], [1.948, 3.514, 7.022], [8.996, 1.368, 13.273], [4.182, 10.328, 10.193], [2.856, 9.693, 6.252], [0.8, 7.256, 18.829], [8.21, 4.372, 11.878], [3.479, 5.834, 9.338], [6.422, 8.412, 10.966], [8.945, 0.978, 11.699], [8.104, 3.951, 9.224], [0.556, 2.949, 9.214], [3.469, 4.04, 6.972], [2.299, 5.773, 10.454], [7.447, 10.14, 6.999], [2.025, 8.115, 16.876], [5.09, 3.018, 12.196], [2.704, 10.342, 12.425], [2.18, 3.908, 12.866], [0.769, 5.819, 16.476], [3.98, 4.497, 8.477], [5.157, 0.792, 7.83], [4.78, 1.43, 12.053], [8.402, 9.953, 11.677], [3.511, 0.71, 11.35], [7.414, 4.981, 6.936], [8.054, 8.66, 10.755], [8.659, 7.3, 11.233], [7.586, 6.619, 20.44], [9.824, 1.204, 15.739], [7.572, 1.259, 20.382], [3.614, 3.664, 12.186], [7.928, 0.208, 18.402], [9.13, 9.371, 14.328], [2.626, 5.293, 20.639], [9.371, 8.157, 17.197], [5.68, 5.493, 19.772], [0.592, 10.22, 18.842], [2.386, 9.538, 24.548], [4.386, 3.07, 18.931], [2.384, 2.854, 23.023], [9.285, 3.934, 19.352], [5.883, 8.103, 23.028], [9.348, 9.147, 19.028], [4.134, 6.7, 22.542], [5.909, 2.486, 20.988], [9.385, 9.534, 24.553], [7.633, 9.222, 22.736], [2.383, 1.478, 24.495], [9.383, 7.882, 20.71], [5.866, 0.124, 20.173], [4.136, 0.189, 24.12], [2.528, 4.002, 19.064], [7.594, 7.039, 17.128], [2.384, 6.729, 24.498], [0.634, 9.222, 22.732], [0.637, 6.701, 22.541], [9.813, 5.335, 14.088], [0.634, 3.972, 22.73], [5.884, 2.855, 23.023], [7.635, 0.188, 24.121], [2.382, 4.287, 24.549], [7.632, 6.702, 22.542], [7.988, 5.435, 18.611], [4.133, 1.451, 22.539], [7.634, 5.438, 24.121], [0.636, 1.45, 22.537], [9.384, 2.854, 23.022], [6.153, 6.659, 13.642], [5.885, 4.283, 24.552], [7.514, 2.81, 18.903], [4.134, 5.438, 24.124], [7.635, 1.45, 22.538], [8.054, 1.8, 16.921], [0.635, 5.438, 24.12], [9.385, 6.725, 24.496], [0.713, 0.967, 20.499], [4.134, 3.972, 22.735], [6.292, 8.494, 16.572], [9.384, 8.104, 23.027], [2.933, 5.762, 18.06], [4.137, 9.224, 22.731], [9.384, 1.474, 24.491], [10.424, 1.181, 11.073], [2.385, 8.105, 23.026], [4.24, 1.377, 20.357], [0.635, 0.189, 24.119], [4.218, 8.176, 18.957], [4.126, 6.798, 20.415], [2.564, 0.097, 20.51], [5.884, 9.532, 24.557], [5.898, 7.705, 21.021], [9.385, 4.285, 24.55], [2.317, 7.795, 20.914], [6.147, 4.228, 18.256], [9.475, 2.56, 20.806], [0.746, 6.27, 20.552], [5.885, 1.472, 24.49], [7.635, 3.972, 22.733], [5.881, 6.724, 24.498], [6.334, 5.403, 16.657], [7.295, 4.879, 14.313], [1.744, 8.665, 14.216], [2.208, 2.557, 20.578], [5.99, 2.534, 16.855], [4.036, 0.337, 18.213], [0.013, 7.644, 15.031], [4.432, 9.206, 14.061], [0.628, 4.635, 19.135], [8.405, 3.498, 15.794], [7.445, 8.059, 18.974], [9.724, 5.739, 11.985], [7.442, 0.541, 15.35], [9.296, 0.081, 20.612], [6.522, 8.629, 14.263], [2.453, 9.245, 18.737], [9.83, 2.721, 17.798], [4.039, 2.003, 17.005], [8.156, 6.997, 15.225], [2.236, 2.927, 17.204], [5.797, 9.441, 18.418], [0.27, 3.537, 15.779]]}, "structure_after_r2SCAN": {"cell_angstrom": [10.5, 10.5, 30.0], "elements": "Si Si O O O Si O Si Si O O Si O O Si O O O O O O Si O O Si Si Si Si O O O Si O O O O Si O Si O O O O O Si O O O Si O O Si O Si O O Si O O O Si O Si O O O O O Si O Si O Hf O Hf O O O O O O O O O Hf Hf Hf Hf O O O O O O O Hf Hf Hf O O O O O Hf Hf O O O O Hf O Hf O O O Hf O Hf Hf O Hf O O Hf O O O O Hf Hf Hf O Hf O O O O O Hf O Hf O O O O Th O O O O Th O O O O In O O Th In O In O O In Th", "tags": "1101001110111000010010110100001001100010000000110111110001011111001110111111111111212121212221121122212222212222121221221212122121211121211112221111111111111111111111", "positions_angstrom": [[1.877, 6.735, 17.445], [5.754, 7.558, 9.763], [6.332, 1.3, 5.443], [1.984, 3.092, 14.132], [5.314, 8.679, 8.651], [4.929, 1.329, 6.297], [1.032, 3.582, 11.712], [7.594, 3.426, 10.666], [3.119, 9.04, 13.253], [9.841, 3.925, 7.17], [5.993, 3.522, 10.856], [2.196, 6.637, 11.916], [2.313, 5.507, 13.098], [1.359, 10.039, 5.69], [8.41, 9.022, 7.637], [3.289, 8.158, 5.87], [5.456, 6.79, 6.666], [0.691, 7.15, 12.178], [3.045, 9.826, 7.883], [9.927, 9.384, 7.208], [4.612, 6.543, 10.242], [8.284, 3.799, 7.632], [2.505, 1.725, 10.566], [3.238, 7.833, 12.135], [10.483, 0.13, 6.335], [9.076, 0.414, 14.541], [7.74, 1.018, 6.218], [6.879, 6.454, 7.361], [4.402, 2.863, 6.377], [0.426, 1.409, 7.205], [7.992, 1.854, 10.815], [3.821, 6.833, 6.649], [3.861, 0.31, 5.607], [5.898, 3.36, 13.52], [9.495, 5.329, 20.685], [8.003, 7.577, 7.032], [0.567, 2.962, 7.596], [3.082, 6.84, 8.127], [1.016, 2.329, 10.623], [7.867, 2.301, 7.204], [8.279, 9.181, 9.229], [9.19, 0.723, 5.464], [6.716, 6.516, 8.98], [3.444, 5.372, 6.023], [4.472, 10.071, 8.656], [1.948, 3.514, 7.022], [9.056, 1.34, 13.196], [4.211, 10.322, 10.197], [2.856, 9.693, 6.252], [0.865, 7.262, 18.68], [8.298, 4.284, 11.857], [3.472, 5.84, 9.34], [6.5, 8.338, 10.982], [9.011, 0.919, 11.639], [8.104, 3.951, 9.224], [0.556, 2.949, 9.214], [3.469, 4.04, 6.972], [2.266, 5.845, 10.449], [7.447, 10.14, 6.999], [2.289, 8.158, 16.831], [5.136, 3.034, 12.16], [2.738, 10.388, 12.412], [2.279, 3.915, 12.8], [1.025, 5.855, 16.343], [3.98, 4.497, 8.477], [5.157, 0.792, 7.83], [4.806, 1.452, 12.038], [8.486, 9.88, 11.651], [3.546, 0.738, 11.328], [7.414, 4.981, 6.936], [8.127, 8.587, 10.724], [8.802, 7.224, 11.109], [7.768, 6.582, 20.291], [10.003, 1.203, 15.617], [7.778, 1.207, 20.242], [3.678, 3.713, 12.04], [8.122, 0.162, 18.277], [9.314, 9.354, 14.227], [2.795, 5.27, 20.555], [9.538, 8.128, 17.011], [5.865, 5.47, 19.618], [0.798, 10.197, 18.685], [2.584, 9.481, 24.398], [4.577, 3.078, 18.794], [2.582, 2.797, 22.872], [9.477, 3.902, 19.231], [6.081, 8.046, 22.878], [9.617, 9.057, 18.876], [4.332, 6.643, 22.392], [6.118, 2.461, 20.835], [9.584, 9.477, 24.402], [7.832, 9.165, 22.585], [2.581, 1.421, 24.344], [9.585, 7.832, 20.587], [6.063, 0.107, 20.036], [4.334, 0.132, 23.969], [2.72, 4.009, 18.978], [7.779, 7.035, 16.985], [2.582, 6.671, 24.347], [0.832, 9.164, 22.582], [0.835, 6.644, 22.391], [9.941, 5.229, 14.013], [0.832, 3.914, 22.579], [6.082, 2.798, 22.872], [7.833, 0.13, 23.97], [2.58, 4.23, 24.399], [7.831, 6.645, 22.391], [8.183, 5.399, 18.464], [4.331, 1.394, 22.388], [7.833, 5.381, 23.971], [0.835, 1.393, 22.386], [9.583, 2.797, 22.872], [6.258, 6.586, 13.553], [6.084, 4.226, 24.401], [7.717, 2.778, 18.786], [4.332, 5.381, 23.973], [7.834, 1.393, 22.388], [8.256, 1.763, 16.833], [0.833, 5.38, 23.97], [9.583, 6.668, 24.345], [0.88, 0.962, 20.328], [4.333, 3.915, 22.584], [6.469, 8.455, 16.433], [9.583, 8.047, 22.876], [3.112, 5.852, 18.074], [4.336, 9.167, 22.581], [9.582, 1.417, 24.341], [10.496, 1.144, 11.035], [2.584, 8.047, 22.875], [4.447, 1.371, 20.195], [0.833, 0.132, 23.968], [4.467, 8.214, 18.849], [4.311, 6.782, 20.236], [2.757, 0.115, 20.339], [6.082, 9.475, 24.406], [6.1, 7.658, 20.872], [9.583, 4.228, 24.399], [2.5, 7.774, 20.743], [6.357, 4.203, 18.115], [9.674, 2.517, 20.677], [0.922, 6.253, 20.4], [6.084, 1.415, 24.339], [7.833, 3.915, 22.582], [6.08, 6.666, 24.347], [6.494, 5.405, 16.526], [7.399, 4.822, 14.293], [1.886, 8.712, 14.214], [2.407, 2.559, 20.456], [6.197, 2.551, 16.724], [4.272, 0.368, 18.06], [0.146, 7.566, 14.844], [4.57, 9.235, 13.937], [0.813, 4.62, 18.977], [8.606, 3.533, 15.817], [7.667, 8.029, 18.837], [9.83, 5.636, 11.929], [7.618, 0.508, 15.29], [9.509, 0.028, 20.451], [6.648, 8.56, 14.115], [2.719, 9.307, 18.579], [10.07, 2.612, 17.749], [4.229, 2.034, 16.837], [8.291, 6.952, 15.063], [2.44, 3.005, 17.076], [6.038, 9.45, 18.265], [0.463, 3.53, 15.74]]}, "run_times": ["melt and quench of 2 cells with the learned potential PET-MAD, 64 runs (166 atoms): 2,127 to 7,478 s each on 4 vCPUs (AMD EPYC, Intel Xeon).", "r²SCAN relaxation, 128 runs (166 atoms): 109 to 1,569 s each on 16 vCPUs (AMD EPYC, Intel Xeon).", "HSE06 single point, 4 runs (166 atoms): 486 to 1,029 s each on 16 vCPUs (AMD EPYC, Intel Xeon)."]}